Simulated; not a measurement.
{"formula": "Ag2PuBr8", "space_group": "C2/m", "property": "relaxed structure and formation energy", "method": {"name": "r²SCAN+rVV10", "program": "dft", "known_error": "On compounds of Pa to Cm in our tests, with or without rVV10, it missed over 50 measured formation enthalpies by 0.07 to 0.08 eV per atom and 147 volumes by 2.2% on average."}, "notes": ["A learned potential took the relaxation's first steps, and DFT finished it. No distortion of lower symmetry was looked for, except any that an order of spins or orbitals brings, so the crystal may be unstable against one.", "The values with spin–orbit coupling rest on a further run, with no atom moved and the spins started along c. All the others leave it out. With Pa to Cm we haven't tested the coupling's effect on the formation energy against measurement, and it can differ much between functionals and between programs.", "The hull is built from a list of measured and predicted phases of these elements, in the same method. Most of those were relaxed by a learned potential and then loosely by DFT, which in a few left the potential's cell as it was.", "In our tests the cohesive energies of 22 transition metals missed by 0.4 eV per atom on average, and a compound carries its elements' errors in proportion.", "In our tests the cohesive energies of Th to Cm missed by up to 1 eV per atom.", "The density takes Pu's mass number as 244.", "A label such as Br1 counts that element's sites, in the structure's order.", "The formation energy is relative to fcc Ag, distorted δ-Pu (not its usual form, antiferromagnetic in r²SCAN+rVV10, unlike the real metal) and solid Br₂.", "Our list of phases has no other structure of this formula, so none was compared.", "A partly filled 5f shell has several states in r²SCAN, and a calculation can end in one that is up to 0.1 eV per atom above the lowest, with another gap and another ranking of the magnetic orders.", "The moments on plutonium are the spins alone, without the orbital moment, which opposes the spin and is usually as large or larger. The real moments on plutonium, and their order, may be quite different, or they may vanish. With five 5f electrons plutonium's real moment is about 1 μB at most, and with six it is zero, so a larger spin here doesn't mean a larger real moment.", "Plutonium has no stable isotope, so this crystal is radioactive.", "Its gap is called direct or indirect in the zone of the magnetic cell, which is twice as large as the crystal's primitive cell and folds its bands. r²SCAN puts the filled 5f levels of plutonium too high and the empty ones too low, so the real gap may be much wider than r²SCAN's, as it was by 1.5 to 2 eV in our tests of three dioxides.", "r²SCAN+rVV10 can choose the wrong magnetic order, or give one to a crystal that really has none."], "caution": "Some of these results are doubtful; see the notes after them.", "structure": {"cell": {"a": 10.807, "b": 10.578, "c": 6.885, "beta": 111.67}, "sites": [["Ag", "4i", 0.1458, 0, 0.6022], ["Pu", "2a", 0, 0, 0], ["Br", "4i", 0.2533, 0, 0.3201], ["Br", "4i", 0.4249, 0, 0.8249], ["Br", "8j", 0.0793, 0.1899, 0.7962]], "relaxed_in": "r²SCAN+rVV10", "before_relaxation": {"source": "a calculated one from the Alexandria database", "space_group": "C2/m", "cell": {"a": 11.499, "b": 11.711, "c": 6.946, "beta": 112.66}, "sites": [["Ag", "4i", 0.1488, 0, 0.6289], ["Pu", "2a", 0, 0, 0], ["Br", "4i", 0.2386, 0, 0.3332], ["Br", "4i", 0.4275, 0, 0.8236], ["Br", "8j", 0.0837, 0.1735, 0.8137]]}}, "values": {"formation_energy_eV_per_atom": -0.83, "energy_above_hull_meV_per_atom": 59, "cohesive_energy_eV_per_atom": 2.82, "band_gap_eV": 0.67, "gap_is_direct": false, "least_direct_gap_eV": 0.77, "density_g_per_cm3": 4.99, "volume_Å3_per_atom": 33.25, "magnetic_order": "antiferromagnetic", "kind_of_order_is_decided_in_this_method": false, "net_moment_μB_per_formula_unit": 0.0, "formation_energy_with_spin_orbit_eV_per_atom": -0.838, "band_gap_with_spin_orbit_eV": 0.8, "dimensions_of_bonding": 2, "is_polar": false, "nearest_neighbours_Å": {"Br–Br": 2.36, "Ag–Br": 2.61, "Pu–Br": 2.76}, "neighbours": {"Ag": "6 Br (4 at 2.61 to 2.83 and 2 at 3.54 Å) and 1 Ag at 2.94 Å [distorted AgBr₆ trigonal prism]", "Pu": "6 Br (4 at 2.76 and 2 at 2.81 Å) [PuBr₆ octahedron, angles 87 to 93°]", "Br1": "1 Ag at 2.61 Å and 1 Pu at 2.81 Å", "Br2": "1 Br at 2.36 Å and 1 Ag at 2.83 Å (Br–Br–Ag 138°)", "Br3": "2 Ag at 2.65 and 3.54 Å and 1 Pu at 2.76 Å"}, "shortest_distances_of_other_pairs_Å": {"Ag–Pu": 3.63}, "lowest_mixture_of_other_formulas": [{"formula": "PuBr4", "space_group": "C2/c", "share_of_atoms": 0.455, "formation_energy_eV_per_atom": -1.583, "structure_is_by_analogy": true}, {"formula": "Ag3Br4", "space_group": "C2/m", "share_of_atoms": 0.424, "formation_energy_eV_per_atom": -0.397, "structure_is_by_analogy": true}, {"formula": "Br2", "share_of_atoms": 0.121}], "energy_above_that_mixture_meV_per_atom": 59}, "notes_on_the_results": {"notes": ["The lowest orders that were compared lie within 1 meV per magnetic atom of each other, so in this method the crystal would order only below about 10 K, if at all, unless other pairs of spins couple more strongly.", "Through its 6 Br, Ag shares faces with 1 Ag and 1 Pu, and an edge with 1 Pu. Through its 6 Br, Pu shares faces with 2 Ag, and edges with 2 Ag.", "The strongest bonds, judged by their lengths, form layers, and the shortest contact between those is Br–Br at 3.72 Å.", "The magnetic order is undecided, since the lowest states are too close to rank with confidence."]}, "run_times": {"relaxation_and_ground_state": ["The learned potential PET-OMat, first guess at the structure, which DFT may not use (11 atoms): 8 s on 4 vCPUs (Intel Xeon).", "r²SCAN+rVV10 single point (11 atoms, 24 k-points, spin-polarised): 1.8 min on 4 vCPUs (Intel Xeon).", "r²SCAN+rVV10 single point, 17 runs (spin-polarised): from 20 s (11 atoms, 60 k-points, light settings) to 3.0 min (22 atoms, 40 k-points, light settings) on 16 vCPUs (Intel Xeon), summing to 17 min.", "r²SCAN+rVV10 relaxation, 4 runs (spin-polarised): from 74 s (11 atoms, 48 k-points, 4 steps) to 5.5 min (11 atoms, 48 k-points, 14 steps) on 16 vCPUs (Intel Xeon), summing to 12 min.", "r²SCAN+rVV10 single point with band energies, 4 runs (22 atoms, spin-polarised): from 70 s (20 k-points, bands at 13 k-points) to 2.1 min (60 k-points, bands at 60 k-points) on 16 vCPUs (Intel Xeon), summing to 7.0 min.", "r²SCAN+rVV10+SOC single point with band energies, 2 runs (22 atoms, 20 k-points): 8.3 min (bands at 13 k-points) and 83 min (with a search for the band edges over many further k-points) on 16 vCPUs (Intel Xeon).", "Together these used 34 vCPU-hours."]}}